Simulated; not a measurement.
{"formula": "MoN", "space_group": "P6_3mc", "property": "the elastic constants, and the bulk, shear and Young's moduli", "method": {"name": "small strains, starting from the crystal as relaxed in AM05", "program": "VASP 6.6.1", "run_in": "AM05", "as_run": ["VASP strained the relaxed crystal, in AM05."], "in_general": "The cell is strained slightly along each independent direction, its atoms are relaxed, and the elastic constants are read from the stresses, in the ground state's own method and magnetic order. The moduli are Hill's means for a dense polycrystal at 0 K. They say how a perfect crystal gives at first, and nothing of when it yields or breaks. Our DFT code, VASP or ABINIT gives the forces and stresses, and our own scripts fit the constants to them. Outside our DFT code they also relax the atoms, and they correct VASP's stress for its cutoff."}, "notes": ["VASP strained the relaxed crystal, in AM05."], "structure": {"cell": {"a": 5.671, "c": 5.611}, "sites": [["Mo", "2a", 0, 0, 0], ["Mo", "6c", 0.4903, 0.5097, 0.0068], ["N", "2b", "1/3", "2/3", 0.7381], ["N", "6c", 0.1666, 0.8334, 0.2613]], "relaxed_in": "AM05", "starting_structure": "a measured one from the Crystallography Open Database"}, "values": {"bulk_modulus_in_GPa": 370, "shear_modulus_in_GPa": 236, "Young's_modulus_in_GPa": 584}, "notes_on_the_results": {"notes": ["Elastic constants in GPa (atoms relaxed under strains of about 2%, x along a and y in the plane of a and b): C₁₁ = 590, C₁₂ = 205, C₁₃ = 246, C₃₃ = 802, C₄₄ = 292.", "A polycrystal, by Hill's mean: bulk modulus 370 GPa, shear modulus 236 GPa, Young's modulus 584 GPa, Poisson's ratio 0.24."]}, "run_times": {"this_calculation": ["The learned potential PET-OMat, finite-difference Hessian to precondition DFT's relaxation, 4 runs (16 atoms): 12 to 14 s each on 4 vCPUs (Intel Xeon), summing to 50 s.", "VASP, AM05 relaxation in a fixed cell for the elastic constants, 4 runs (16 atoms, 10×10×10 k-mesh): from 7.2 min (4 steps) to 62 min (7 steps) on 32 vCPUs (AMD EPYC), summing to 2.2 h.", "Together these used 70 vCPU-hours."]}}